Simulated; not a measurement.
{"formula": "Na3ScRh2O6", "space_group": "C2/m", "property": "relaxed structure and formation energy", "method": {"name": "r²SCAN", "program": "dft", "known_error": "On oxides and halides in our tests, it missed measured formation enthalpies by 0.07 eV per atom and volumes by 1% on average. Its competing phases and elements may have used any of our builds. Put on one zero, their energies agreed within 0.13 meV per atom in nine of ten, but about one magnetic run in fifty ended in another state."}, "notes": ["A learned potential took the relaxation's first steps, and DFT finished it. No distortion of lower symmetry was looked for, except any that an order of spins or orbitals brings, so the crystal may be unstable against one.", "The hull is built from a list of measured and predicted phases of these elements, in the same method. Most of those were relaxed by a learned potential and then loosely by DFT, which in a few left the potential's cell as it was.", "In our tests the cohesive energies of 22 transition metals missed by 0.4 eV per atom on average, and a compound carries its elements' errors in proportion.", "A label such as Na1 counts that element's sites, in the structure's order.", "The formation energy is relative to bcc Na, hcp Sc (ferromagnetic in r²SCAN, unlike the real metal; the moments lower that metal by about 40 meV per Sc atom), fcc Rh and O₂ molecules.", "Our list of phases has no other structure of this formula, so none was compared.", "In our tests on compounds of Rh, Ir, Pd, Pt or Au with oxygen or a halogen, the gap in r²SCAN was typically 30 to 50% narrower than HSE06's, which may itself be too wide."], "values": {"formation_energy_eV_per_atom": -1.932, "energy_above_hull_meV_per_atom": 7, "cohesive_energy_eV_per_atom": 4.86, "band_gap_eV": 1.93, "gap_is_direct": false, "least_direct_gap_eV": 1.97, "density_g_per_cm3": 5.25, "volume_Å3_per_atom": 10.95, "magnetic_order": "none", "dimensions_of_bonding": 3, "is_polar": false, "nearest_neighbours_Å": {"Rh–O": 2.08, "Sc–O": 2.12, "Na–O": 2.32}, "neighbours": {"Na1": "6 O (2 at 2.33 and 4 at 2.38 Å) [NaO₆ octahedron, angles 81 to 99°]", "Na2": "6 O (2 at 2.32, 2 at 2.37 and 2 at 2.40 Å) [NaO₆ octahedron, angles 81 to 101°]", "Sc": "6 O at 2.12 Å [ScO₆ octahedron, angles 85 to 95°]", "Rh": "6 O (4 at 2.08 and 2 at 2.09 Å) [RhO₆ octahedron, angles 85 to 94°]", "O1": "2 Rh at 2.09 Å, 1 Sc at 2.12 Å and 3 Na (1 at 2.33 and 2 at 2.40 Å)", "O2": "2 Rh at 2.08 Å, 1 Sc at 2.12 Å and 3 Na (1 at 2.32, 1 at 2.37 and 1 at 2.38 Å)"}, "shortest_distances_of_other_pairs_Å": {"Na–Na": 3.04, "Rh–Rh": 3.08, "Sc–Rh": 3.08, "Na–Rh": 3.19, "Na–Sc": 3.21}, "lowest_mixture_of_other_formulas": [{"formula": "NaRhO2", "space_group": "R-3m", "share_of_atoms": 0.667, "formation_energy_eV_per_atom": -1.351, "structure_is_from": "the Materials Project"}, {"formula": "NaScO2", "space_group": "R-3m", "share_of_atoms": 0.333, "formation_energy_eV_per_atom": -3.114, "structure_is_from": "the Materials Project"}], "energy_above_that_mixture_meV_per_atom": 7}, "structure": {"cell": {"a": 5.335, "b": 9.24, "c": 5.618, "beta": 108.37}, "sites": [["Na", "2a", 0, 0, 0], ["Na", "4g", 0, 0.3293, 0], ["Sc", "2d", 0, 0.5, 0.5], ["Rh", "4h", 0, 0.1666, 0.5], ["O", "4i", 0.2306, 0, 0.7093], ["O", "8j", 0.2384, 0.3305, 0.7078]], "relaxed_in": "r²SCAN", "before_relaxation": {"source": "a calculated one from the Alexandria database", "space_group": "C2/m", "cell": {"a": 5.405, "b": 9.361, "c": 5.704, "beta": 108.33}, "sites": [["Na", "2a", 0, 0, 0], ["Na", "4g", 0, 0.3287, 0], ["Sc", "2d", 0, 0.5, 0.5], ["Rh", "4h", 0, 0.1665, 0.5], ["O", "4i", 0.2312, 0, 0.7085], ["O", "8j", 0.2377, 0.3309, 0.7068]]}}, "notes_on_the_results": {"notes": ["Through its 6 O, each Na shares edges with 6 Na, 2 Sc and 4 Rh, and corners with 2 Sc and 4 Rh. Through its 6 O, Sc shares edges with 6 Na and 6 Rh, and corners with 6 Na. Through its 6 O, Rh shares edges with 6 Na, 3 Sc and 3 Rh, and corners with 6 Na.", "No moments survive from a start with parallel spins.", "The band gap is indirect, from the zone-boundary point k = (0, 1, 0.5) to a point near k = (0.74, 0, −0.31). The least direct gap lies at a point near k = (0.21, 1, 0.32). Here k is in the reciprocal axes of the conventional cell."]}, "run_times": {"relaxation_and_ground_state": ["The learned potential PET-MAD, first guess at the structure, which DFT may not use (12 atoms): 10 s on 4 vCPUs (Intel Xeon).", "r²SCAN single point, 2 runs (12 atoms): 13 s (84 k-points, spin-polarised) and 29 s (288 k-points) on 4 vCPUs (Intel Xeon).", "r²SCAN relaxation (12 atoms, 84 k-points, 5 steps): 15 s on 4 vCPUs (Intel Xeon).", "r²SCAN single point with band energies (12 atoms, 80 k-points, bands at 151 k-points): 12 s on 16 vCPUs (Intel Xeon).", "r²SCAN single point with band energies (12 atoms, 80 k-points, bands at 35 k-points): 17 s on 4 vCPUs (Intel Xeon).", "Together these used 8.8 vCPU-minutes."]}}